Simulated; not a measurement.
{"formula": "CeH2Cl", "space_group": "P-3m1", "property": "effective masses", "method": {"name": "r²SCAN+rVV10 without spin–orbit coupling or phonons, as the bare bands' conductivity masses, averaged over each edge's carriers at 300 K", "program": "Our DFT code and BoltzTraP2 26.3.1"}, "notes": ["A carrier's mass is the harmonic mean over directions.", "The distance to the next band is the least at one k-point, among the states within 0.1 eV of the edge.", "The masses are averaged over magnetic domains.", "A density-of-states mass is that of one band with both spins which would hold as many carriers.", "The moments are held in their order, which a real crystal may have lost at 300 K. Another order, even of nearly the same energy, can halve or double a heavy mass.", "Values are capped at 50 mₑ. A heavier mass is only rough, and the interpolation's noise can make it far too light.", "Coordinates of k are in the reciprocal axes of the conventional cell.", "The remaining notes are on the crystal's structure and ground state.", "r²SCAN leaves the 4f electron of trivalent Ce at the Fermi level, which can make an insulator a metal. A partly filled 4f shell has several states in r²SCAN, and a calculation can end in one that is up to 0.1 eV per atom above the lowest.", "Beside the open 4f shell of trivalent Ce, Eu or Yb, the gap in r²SCAN+rVV10 usually opens at the 4f levels, and was 4 to 8 times too narrow in our tests on five oxides.", "r²SCAN+rVV10 can choose the wrong magnetic order, or give one to a crystal that really has none."], "caution": "Some of these results are doubtful; see the notes after them.", "values": {"electron_mass_mₑ": 10, "electron_masses_by_direction_mₑ": {"in the ab plane": 7.0, "along c": "over 50"}, "electron_density_of_states_mass_mₑ": 8.9, "effective_density_of_conduction_states_at_300_K_per_cm3": 6.6e+20, "conduction_bottom_at": "near k = (0.38, 0.23, 0)", "distance_to_the_next_conduction_band_of_its_spin_eV": 0.11, "distance_to_the_conduction_bottom_of_the_other_spin_eV": 0.52, "hole_mass_mₑ": 16, "hole_masses_by_direction_mₑ": {"in the ab plane": 11, "along c": "over 50"}, "hole_density_of_states_mass_mₑ": 11, "effective_density_of_valence_states_at_300_K_per_cm3": 9.6e+20, "valence_top_at": "A", "distance_to_the_next_valence_band_of_its_spin_eV": 0.0, "distance_to_the_valence_top_of_the_other_spin_eV": 1.41}, "structure": {"cell": {"a": 3.927, "c": 9.92}, "sites": [["Ce", "2d", "1/3", "2/3", 0.1725], ["H", "2c", 0, 0, 0.1467], ["H", "2d", "1/3", "2/3", 0.9346], ["Cl", "2d", "1/3", "2/3", 0.6466]], "relaxed_in": "r²SCAN+rVV10", "starting_structure": "a guess, made by putting other elements into another crystal's structure, and relaxing or resizing it with learned potentials"}, "ground_state": {"method": "r²SCAN+rVV10", "program": "our DFT code", "energy_above_hull_meV_per_atom": 0, "magnetic_order": "ferromagnetic", "kind_of_order_is_decided_in_this_method": false}, "repeats": [{"of": "a calculation of effective masses", "report": ["Carrier masses in VASP, on the structure that our DFT code relaxed: none. In r²SCAN+rVV10 VASP finds no gap of 0.05 eV or more, and so has no such values."]}], "notes_on_the_results": {"notes": ["Electrons, whose edge lies at a point near k = (0.38, 0.23, 0): 6.97 mₑ in the ab plane and 180 along c, with a harmonic mean of 10.3. Their density-of-states mass, that of one band with both spins which would hold as many carriers as all their valleys do, is 8.87 mₑ. At the edge's own wavevector, the next band of its spin lies 0.23 eV higher. Among the states within 0.1 eV of the edge, that vertical distance falls to about 0.11 eV. The other spin's edge lies about 0.52 eV higher.", "Holes, whose edge lies at A: 10.9 mₑ in the ab plane and 4700 along c, with a harmonic mean of 16.4. Their density-of-states mass, that of one band with both spins which would hold as many carriers as all their valleys do, is 11.3 mₑ. At the edge's own wavevector, the next band of its spin lies 0.01 eV lower. Among the states within 0.1 eV of the edge, that vertical distance falls to zero. The other spin's edge lies about 1.41 eV lower.", "HSE06 puts the conduction bottom at K, so the electrons' masses may differ from these.", "The gap of these bands, 0.58 eV, is well under HSE06's, 2.88, so their edges may be other states than the real ones, or have other shapes.", "The conduction band may be cerium's 4f, which r²SCAN misplaces.", "The remaining notes are on the crystal's structure and ground state.", "The magnetic order is undecided, since the lowest states are too close to rank with confidence.", "The gap depends on the order: in r²SCAN+rVV10 and on the same k-points, another state, with opposed spins and no net moment, has a gap that is 0.15 eV wider.", "A distortion to a lower symmetry strains the crystal by up to 0.5% and shifts atoms by up to 0.02 Å, which is averaged out in the structure that is given."], "on_the_method": {"known_error": "We have no test on magnets or on bands as narrow as its electrons' and holes', whose masses depend strongly on the functional, and whose real carriers often hop as small polarons."}}, "run_times": {"this_property": ["Our DFT code, r²SCAN+rVV10 single point with band energies, 5 runs (8 atoms, 676 k-points, spin-polarised): from 9 s (bands at 107 k-points) to 34 s (bands at 320 k-points) on 16 vCPUs, summing to 1.8 min.", "BoltzTraP2, band interpolation and Boltzmann transport (8 atoms, 8 bands, 370 irreducible k-points): 7 s on 4 vCPUs (Intel Xeon).", "Together these used 29 vCPU-minutes."]}}